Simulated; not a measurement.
{"formula": "Fe2Pt9In", "space_group": "P4/mmm", "property": "relaxed structure and formation energy", "method": {"name": "r²SCAN", "program": "our DFT code", "known_error": "On magnetic metals in our tests, it missed measured formation enthalpies by 0.08 eV per atom and volumes by 2% on average. Its competing phases and elements may have used any of our builds. Put on one zero, their energies agreed within 0.13 meV per atom in nine of ten, but about one magnetic run in fifty ended in another state."}, "notes": ["A learned potential took the relaxation's first steps, and DFT finished it. No distortion of lower symmetry was looked for, except any that an order of spins or orbitals brings, so the crystal may be unstable against one.", "The values with spin–orbit coupling rest on a further run, with no atom moved and the spins started along c. All the others leave it out. In our tests on six compounds, our DFT code and VASP differed by 0.01 eV per atom on average in the coupling's effect on the formation energy.", "The hull is built from a list of measured and predicted phases of these elements, in the same method. Most of those were relaxed by a learned potential and then loosely by DFT, which in a few left the potential's cell as it was.", "In our tests the cohesive energies of 22 transition metals missed by 0.4 eV per atom on average, and a compound carries its elements' errors in proportion.", "The states at the Fermi level are averaged over about 0.1 eV.", "A label such as Pt1 counts that element's sites, in the structure's order.", "Our list of phases has no other structure of this formula, so none was compared.", "r²SCAN puts the magnetic metals Cr, Fe and Co too low in energy beside many of their compounds, so one that has been made can seem unstable, most of all where that element is among its competing phases. In our tests, the formation energies of CoSb, Co₂P, Zr₂Co, HfCo₂, FeGe, FeSi and Cr₃Si lay about 0.1 to 0.2 eV per atom above measured ones, but those of Pt's alloys with Cr or Fe (CrPt₃, FePt, FePt₃ and Fe₃Pt) lay about as far below.", "r²SCAN can give a metal moments that are too large, or that the real one lacks, and can choose the wrong order."], "values": {"formation_energy_eV_per_atom": -0.343, "energy_above_hull_meV_per_atom": 0, "cohesive_energy_eV_per_atom": 5.58, "band_gap_eV": 0.0, "states_at_fermi_level_per_eV_per_atom": 0.68, "unenhanced_sommerfeld_coefficient_mJ_per_K2_per_mol_of_atoms": 1.6, "density_g_per_cm3": 18.08, "volume_Å3_per_atom": 15.17, "magnetic_order": "antiferromagnetic", "kind_of_order_is_decided_in_this_method": true, "net_moment_μB_per_formula_unit": 0.0, "formation_energy_with_spin_orbit_eV_per_atom": -0.319, "band_gap_with_spin_orbit_eV": 0.0, "states_at_fermi_level_with_spin_orbit_per_eV_per_atom": 0.68, "dimensions_of_bonding": 3, "is_polar": false, "nearest_neighbours_Å": {"Fe–Pt": 2.71, "Pt–Pt": 2.72, "Pt–In": 2.79}, "neighbours": {"Fe": "12 Pt (4 at 2.71, 4 at 2.74 and 4 at 2.79 Å) [cuboctahedron]", "Pt1": "4 In at 2.79 Å and 8 Pt at 2.87 Å [cuboctahedron]", "Pt2": "8 Pt (4 at 2.74 and 4 at 2.79 Å) and 4 Fe at 2.74 Å [cuboctahedron]", "Pt3": "8 Pt (4 at 2.72 and 4 at 2.74 Å) and 4 Fe at 2.79 Å [cuboctahedron]", "Pt4": "2 Fe at 2.71 Å, 8 Pt (2 at 2.72, 4 at 2.79 and 2 at 2.87 Å) and 2 In at 2.87 Å [cuboctahedron]", "In": "12 Pt (4 at 2.79 and 8 at 2.87 Å) [cuboctahedron]"}, "shortest_distances_of_other_pairs_Å": {"Fe–Fe": 3.82, "In–In": 3.94, "Fe–In": 3.95}, "lowest_mixture_of_other_formulas": [{"formula": "FePt3", "space_group": "Pm-3m", "share_of_atoms": 0.667, "formation_energy_eV_per_atom": -0.297, "structure_is_from": "the Materials Project"}, {"formula": "Pt3In", "space_group": "Pm-3m", "share_of_atoms": 0.333, "formation_energy_eV_per_atom": -0.433, "structure_is_from": "the Materials Project"}], "energy_above_that_mixture_meV_per_atom": 0}, "structure": {"cell": {"a": 3.941, "c": 11.722}, "sites": [["Fe", "2g", 0, 0, 0.3371], ["Pt", "1c", 0.5, 0.5, 0], ["Pt", "2e", 0, 0.5, 0.5], ["Pt", "2h", 0.5, 0.5, 0.3381], ["Pt", "4i", 0, 0.5, 0.1779], ["In", "1a", 0, 0, 0]], "relaxed_in": "r²SCAN", "before_relaxation": {"source": "a calculated one from the Alexandria database", "space_group": "P4/mmm", "cell": {"a": 3.966, "c": 11.864}, "sites": [["Fe", "2g", 0, 0, 0.3354], ["Pt", "1c", 0.5, 0.5, 0], ["Pt", "2e", 0, 0.5, 0.5], ["Pt", "2h", 0.5, 0.5, 0.3384], ["Pt", "4i", 0, 0.5, 0.178], ["In", "1a", 0, 0, 0]]}}, "notes_on_the_results": {"notes": ["The formation energy is relative to ferromagnetic bcc Fe, fcc Pt and tetragonal In."]}, "run_times": {"relaxation_and_ground_state": ["The learned potential PET-OMat, first guess at the structure, which DFT may not use (12 atoms): 8 s on 4 vCPUs (Intel Xeon).", "Our DFT code, r²SCAN single point, 5 runs (12 atoms): from 13 s (256 k-points, light settings) to 21 s (256 k-points, spin-polarised, light settings) on 4 vCPUs (AMD EPYC), summing to 76 s.", "Our DFT code, r²SCAN single point, 13 runs (spin-polarised): from 16 s (24 atoms, 128 k-points, light settings) to 59 s (24 atoms, 400 k-points) on 16 vCPUs, summing to 5.2 min.", "Our DFT code, r²SCAN relaxation, 4 runs (spin-polarised): from 14 s (12 atoms, 196 k-points, 5 steps) to 53 s (12 atoms, 800 k-points, 4 steps) on 16 vCPUs, summing to 2.1 min.", "Our DFT code, r²SCAN single point with band energies (12 atoms, 800 k-points, bands at 126 k-points, spin-polarised): 51 s on 16 vCPUs (AMD EPYC).", "Our DFT code, r²SCAN single point with density of states (12 atoms, 128 k-points, 1,024-point k-mesh for the density of states, spin-polarised): 25 s on 16 vCPUs (AMD EPYC).", "Our DFT code, r²SCAN+SOC single point with density of states (12 atoms, 128 k-points, 1,024-point k-mesh for the density of states): 70 s on 16 vCPUs (AMD EPYC).", "Together these used 2.7 vCPU-hours."]}}